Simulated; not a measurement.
{"formula": "Sr2Mo0.25Fe0.75O4", "space_group": "Immm", "property": "random alloy", "of": {"alloy": "Sr2Mo1-xFexO4", "x": 0.75}, "method": {"name": "r²SCAN+U (U = 2.5 eV on Fe and 2.7 eV on Mo) on a special quasirandom cell of 112 atoms, at 0 K and without the entropy of mixing; the gap is HSE06's without spin–orbit coupling, from that cell's highest filled level to its lowest empty one", "program": "The DFT code, and icet 4.0 for the arrangement", "known_error": "In our tests on 44 magnetic insulators of 3d metals, HSE06 missed the measured gap, mostly an edge of absorption, by 0.7 eV on average, and was usually too wide."}, "notes": ["The gap is that of one small arrangement, whose outermost levels may lie on a few atoms, so it can differ in a larger cell.", "In our tests two codes' mixing energies differed by up to 1.3 meV per atom, which here would be 0.05 eV in the interaction parameter.", "HSE06 can hold up the moments of an open d shell, and open a false gap in a compound that is really a metal, or make a real gap far too wide.", "r²SCAN+U can choose the wrong magnetic order for an end member, or give one to a crystal that really has none.", "The cell holds only 4 Mo atoms, so it is a rough stand-in for a random alloy.", "The distances are means over each shared site's 6 nearest atoms.", "Our list of phases has no other structure of this formula, so none was compared."], "values": {"band_gap_eV": 0.62, "mixing_energy_meV_per_atom": -59.4, "interaction_parameter_eV_per_shared_site": -2.219, "formation_energy_eV_per_atom": -2.636, "net_spin_moment_μB_per_atom": 0.0, "mean_sizes_of_spin_moments_in_atomic_spheres_μB": {"Fe": 3.72, "O": 0.05}, "density_g_per_cm3": 5.26, "volume_Å3_per_atom": 13.75, "volume_above_vegards_law_percent": 2.1, "mean_nearest_neighbour_distances_Å": {"Mo–O": 1.91, "Fe–O": 1.99}}, "structure": {"cell": {"a": 3.877, "b": 3.942, "c": 12.594}, "sites": [["Sr", "4i", 0, 0, 0.3554], [{"Mo": 0.25, "Fe": 0.75}, "2a", 0, 0, 0], ["O", "2b", 0, 0.5, 0.5], ["O", "2d", 0.5, 0, 0.5], ["O", "4i", 0, 0, 0.159]], "relaxed_in": "r²SCAN+U", "starting_structure": "one between the relaxed Sr2MoO4 and Sr2FeO4, both begun in the structure of Sr2MoO4, which is a calculated one from the Materials Project"}, "ground_state": {"method": "r²SCAN+U", "program": "dft", "energy_above_hull_meV_per_atom": 12}, "notes_on_the_results": {"notes": ["By a learned potential, Sr2MoO4 would distort in this structure and gain 9 meV per atom. Its energy and volume leave that out, while the alloy's cell was free to distort, so the mixing energy may be too low, and the departure from Vegard's law may be the distortion's.", "Among measured and predicted phases the hull is of Sr3Fe2O6 (I4/mmm), Sr3MoO6 (P1) and Sr2FeO4 (I4/mmm), and lies 71 meV per atom below the end members in this structure, from which the mixing energy is taken.", "The cell's spins were started in the antiferromagnetic order that was found for Sr2MoO4, with its ions' orbitals filled as in the end members. Another cell, which was started in Sr2FeO4's order, gave a mixing energy of −54.7 meV per atom, at x = 0.75. No other start was tried, so a lower state may exist, and a real alloy's spins may be disordered. The mixing energy is taken from each end member's own lowest state, which for Sr2FeO4 is ferromagnetic.", "The structure is the supercell's average, in Sr2MoO4's symmetry, and the atoms lie up to 0.21 Å from its sites. A learned potential took the relaxation's first steps, and DFT finished it.", "The formation energy is relative to fcc Sr (ferromagnetic in r²SCAN+U, unlike the real metal; the moments lower it by about 8 meV per atom), Fe's fitted energy, Mo's fitted energy and O₂'s fitted energy."]}, "run_times": {"this_property": ["r²SCAN+U single point, 35 runs: from 3 s (7 atoms, 288 k-points, light settings) to 30 s (14 atoms, 60 k-points, spin-polarised) on 4 vCPUs, summing to 8.8 min.", "r²SCAN+U single point, 21 runs (spin-polarised): from 8 s (14 atoms, 144 k-points, light settings) to 67 s (14 atoms, 600 k-points) on 16 vCPUs (AMD EPYC), summing to 9.7 min.", "r²SCAN+U single point, 2 runs (112 atoms, 75 k-points, spin-polarised): 79 to 89 min each on 32 vCPUs (Intel Xeon).", "r²SCAN+U search for the lowest filling of the orbitals, 5 runs (spin-polarised, light settings): from 5 s (7 atoms, 32 k-points) to 59 s (14 atoms, 16 k-points) on 4 vCPUs, summing to 1.9 min.", "r²SCAN+U relaxation, 7 runs (spin-polarised): from 50 s (14 atoms, 200 k-points, 8 steps) to 5.8 min (28 atoms, 320 k-points, 6 steps) on 16 vCPUs, summing to 18 min.", "r²SCAN+U relaxation, 3 runs (spin-polarised): from 3.0 min (14 atoms, 480 k-points, 4 steps) to 2.9 h (112 atoms, 48 k-points, 7 steps) on 32 vCPUs (Intel Xeon), summing to 5.0 h.", "r²SCAN+U relaxation, with its SCF unconverged (14 atoms, 480 k-points, spin-polarised, 2 steps): 1.7 min on 16 vCPUs (AMD EPYC).", "r²SCAN+U single point with band energies, 3 runs (spin-polarised): from 18 s (7 atoms, 972 k-points, bands at 19 k-points) to 94 s (14 atoms, 480 k-points, bands at 320 k-points) on 16 vCPUs, summing to 2.3 min.", "r²SCAN+U single point with band energies, 2 runs (112 atoms, 75 k-points, spin-polarised): 2.0 h (bands at 29 k-points) and 2.7 h (bands at 96 k-points) on 32 vCPUs (Intel Xeon).", "The learned potential PET-OMat, first guess at the structure, which DFT may not use (14 atoms): 8 s on 4 vCPUs (Intel Xeon).", "The learned potential PET-OMat, relaxations of the shaken end members, with the choice of their supercell (112 atoms): 86 s on 4 vCPUs (Intel Xeon).", "icet and the learned potential PET-OMat, search for a special quasirandom structure, and its relaxation to start DFT from (112 atoms): 34 s on 4 vCPUs (Intel Xeon).", "r²SCAN+U relaxation, unconverged, 3 runs (112 atoms, 48 k-points, spin-polarised, 6 steps): 2.4 to 4.5 h each on 32 vCPUs (Intel Xeon), summing to 11 h.", "HSE06 single point with band energies, 2 runs (112 atoms, 4 k-points, bands at 1 k-point, spin-polarised): 65 min to 3.2 h each on 32 vCPUs (Intel Xeon).", "PBEsol+U single point, 2 runs (112 atoms, 4 k-points, spin-polarised): 2.7 to 3.8 min each on 16 vCPUs (AMD EPYC).", "PBEsol+U search for the lowest filling of the orbitals (112 atoms, 4 k-points, spin-polarised, light settings): 2.4 min on 16 vCPUs (AMD EPYC).", "Together these used 891 vCPU-hours.", "Its runs, timed or not, include those on its pure end members."]}}